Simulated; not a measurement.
{"step": "SiH4* → SiH3* + H*", "covered_by": "F*, 24 in the cell, or 17.7 a nm²", "face": "Mo₃Si(110)", "about": "Part of a network of reactions for the thermal atomic layer deposition of Mo3Si on itself. The slab was cut from the crystal at rev-vdW-DF2's lattice (a = 4.891 Å), and is 6.7 Å thick, with its lowest 44% of atoms held and Si outermost. In rev-vdW-DF2 it had the lowest surface energy of 15 endings of 5 low-index faces that aren't polar, each in its smallest cell, at chemical potentials midway between those of the film's equilibria with its two neighbouring solids. In rev-vdW-DF2's tests of this slab with Cl, CO and an adatom, a finer k-mesh than the energies' moved an energy of adsorption by up to 0.008 eV (0.5%), a wider cell (where the site was the same) by 0.005 eV (0.3%), and more held layers by 0.05 eV (3.1%), where the percentages are of those energies' mean size.", "method": "Plane-wave PAW DFT in our DFT code. rev-vdW-DF2 made the structures and vibrations, from starts that learned potentials proposed, and r²SCAN+rVV10, optB88-vdW and RPBE are single points on those structures. optB88-vdW is close kin to rev-vdW-DF2, so their agreement shows little. RPBE has no dispersion, so it binds large fragments too weakly, to the slab and to each other. A star marks what is adsorbed. Energies are electronic, with no zero-point energy unless they say so. PET-MAD ran with D3 dispersion. The slab is Mo48Si24, with its lowest 32 atoms held, in a cell of 1.35 nm² by 25 Å, with a dipole correction. Its k-mesh is 2×2 shifted for structures and 3×3 shifted for energies, which are extrapolated from a Gaussian smearing of 0.2 eV. Each energy had a search for lower electronic states. rev-vdW-DF2's also tested for a magnet, and the other methods have spin only where it found one. In a bond or a structure the slab's atoms are marked (s) and the layer's (l), and z is from the slab's highest atom under the layer alone. Atoms count as bonded within 1.22 times the sum of their covalent radii plus 0.1 Å, and hollows of different stacking aren't told apart. Wavenumbers are with the slab held still, so by the reduced mass the stretch of a bond to one of its atoms is too low, by up to about half where that atom is much the lighter. The layer is held still too, so the stretch of a heavy atom's bond to one of its light atoms can be several times too low. The layer's copies are spectators, and whatever the equation names is added to them. Every structure has that same count, which stay whole on the slab but are arranged anew, and its energy is taken against the layer alone, as its own search arranged it, which needn't be the lowest way. What is added can squeeze the spectators into the rest of a small cell, which can cost more than on a wide face at this coverage. Only a metal atom that is added, bare or in a complex, may bond to spectators, and not if one of its ligands is their like. Any other bond to one counts as another species, and so as another step. Whether such a layer would form, or last at a process's temperature, isn't tested here. Each reactant and product is at its lowest found, in a cell of its own with the whole layer. But SiH4* was sought by landing the free molecule, so a lower form may lie behind a barrier. A path may pass through such a form, and the values still count from the given one.", "the_layer_alone_in_rev-vdW-DF2": {"copies_by_their_bonds": {"F to 1 Mo and 1 Si": 16, "F to 1 Si": 8}, "it_rebuilds_the_face": "It moves atoms of the slab by up to about 0.9 Å."}, "search": "The learned potential PET-MAD began 18 scans and 40 guesses with the bonds half made, tried tops in 64 further arrangements of the spectators, and refined the lowest. DFT tried 1 of its lowest paths, and a lower one may exist. Moves between sites, of the spectators too, are taken to be faster than the step.", "known_errors": ["Against 15 barriers of small molecules on Ru, Rh, Ir and NiAl, derived from measurements (three are those of functionals that match molecular beams, one of them RPBE), the mean absolute error was 0.41 eV (46% of the mean size) in rev-vdW-DF2, 0.50 (55%) in r²SCAN+rVV10, 0.35 (39%) in optB88-vdW and 0.16 (18%) in RPBE. On average rev-vdW-DF2 put the 7 from the gas 0.56 eV (77%) too low, the 5 splittings on the surface 0.29 eV (31%) too low and the 3 recombinations 0.28 eV (22%) too high. In rev-vdW-DF2, 29 differences between them of over 0.2 eV (0.87 on average) were 58% off, and 86% had the right sign. So rev-vdW-DF2 missed our pass mark (0.2 eV and 25%, with differences under 50% off and 85% right in sign). RPBE met it. Trends between faces are barely tested. No measured case had a halogen, a precursor or a large ligand, or was on Mo or a silicide.", "That check is of clean faces. Among spectators only two values were checked, water's binding among O on Ru and CO's barrier to burning among O on Rh (with 0.44 of a layer, against the measured 0.5), and the mean absolute error was 0.18 eV (20% of the mean size) in rev-vdW-DF2, 0.33 (37%) in r²SCAN+rVV10, 0.18 (21%) in optB88-vdW and 0.27 (30%) in RPBE. These are too few for a pass.", "A lower arrangement may exist. A fragment that is no step's reactant has seldom had such a start.", "Of 161 random states and tops on covered faces, a search twice as long from another seed found one lower by over 0.1 eV for 29 (18%), by 1.12 eV at most, and only a higher one for 25. It found one for 1 of the 2 that had none.", "In 14 random cases with no spin in the narrower cells, VASP's r²SCAN+rVV10 gave the saddles' heights over their two ends within 0.008 eV of this program's on average (1.0% of their mean size), and 0.04 eV at worst."], "outcome": "The top is a saddle that was converged on DFT's forces, with a negative curvature along its mode. DFT relaxations from its two sides gave the structures before and after it. Those could stop at 0.05 eV/Å, so either may be a shelf and no true minimum.", "top_above_the_reactants_eV": {"covered": {"rev-vdW-DF2": 2.28, "r²SCAN+rVV10": 2.35, "optB88-vdW": 2.27, "RPBE": 3.0, "range": "0.73 eV, 29% of their mean size (0.08 eV without RPBE)"}, "clean": {"rev-vdW-DF2": 0.2, "r²SCAN+rVV10": 0.23, "optB88-vdW": 0.21, "RPBE": 0.2}}, "top_above_the_free_molecule_eV": {"covered": {"rev-vdW-DF2": 2.09, "r²SCAN+rVV10": 2.16, "optB88-vdW": 2.0, "RPBE": 3.08, "range": "1.08 eV, 46% of their mean size (0.16 eV without RPBE)", "signs": "agree"}, "clean": {"rev-vdW-DF2": -1.19, "r²SCAN+rVV10": -1.29, "optB88-vdW": -1.05, "RPBE": -0.63}}, "top_above_the_products_eV": {"covered": {"rev-vdW-DF2": 0.58, "r²SCAN+rVV10": 0.59, "optB88-vdW": 0.64, "RPBE": 0.81, "range": "0.23 eV, 35% of their mean size (0.06 eV without RPBE)"}, "clean": {"rev-vdW-DF2": 0.07, "r²SCAN+rVV10": 0.17, "optB88-vdW": -0.04, "RPBE": -0.03}}, "reaction_energy_eV": {"covered": {"rev-vdW-DF2": 1.7, "r²SCAN+rVV10": 1.76, "optB88-vdW": 1.63, "RPBE": 2.19, "range": "0.56 eV, 31% of their mean size (0.13 eV without RPBE)", "signs": "agree"}, "clean": {"rev-vdW-DF2": 0.13, "r²SCAN+rVV10": 0.06, "optB88-vdW": 0.25, "RPBE": 0.23}}, "rise_of_the_top_from_the_clean_face_eV": {"rev-vdW-DF2": 3.28, "r²SCAN+rVV10": 3.45, "optB88-vdW": 3.05, "RPBE": 3.71, "range": "0.66 eV, 20% of their mean size (0.40 eV without RPBE)", "signs": "agree"}, "rates": {"about": "By transition-state theory, at kT/h over the highest in free energy of the top and the two sides, with no tunnelling, diffusion or count of equivalent paths. Where two fragments meet, a constant is per site, and is to be multiplied by both coverages. The adsorbate's atoms vibrate harmonically on a rigid slab, with imaginary modes and those under 50 cm⁻¹ raised to that, which understates the entropy of what is loosely bound. They leave out the layer's own vibrations and the entropy of its arrangements.", "°C": [200, 300, 400], "forward": {"rev-vdW-DF2_zero_point_change_to_the_top_eV": 0.03, "rev-vdW-DF2_prefactor_over_the_top_at_300_°C_per_s": "1.7e+10", "log10_rate_constant_per_s": {"rev-vdW-DF2": [-14.3, -10.1, -7.1], "r²SCAN+rVV10": [-15.1, -10.7, -7.7], "optB88-vdW": [-14.3, -10.0, -7.1], "RPBE": [-22.0, -16.5, -12.6], "range": [7.7, 6.5, 5.5], "range_without_RPBE": [0.8, 0.7, 0.6]}}, "backward": {"rev-vdW-DF2_zero_point_change_to_the_top_eV": -0.01, "rev-vdW-DF2_prefactor_over_the_top_at_300_°C_per_s": "6.9e+12", "log10_rate_constant_per_s": {"rev-vdW-DF2": [6.7, 7.8, 8.6], "r²SCAN+rVV10": [6.6, 7.7, 8.5], "optB88-vdW": [6.1, 7.3, 8.2], "RPBE": [4.3, 5.8, 6.9], "range": [2.4, 2.0, 1.7], "range_without_RPBE": [0.6, 0.5, 0.4]}}, "from_the_gas": {"about": "Of an ideal gas that is trapped at every collision, and then either leaves or takes this step, on 15 sites a nm². It assumes a free way to where the path begins, which may be a ready hole in the layer, so the real chance may be orders of magnitude lower.", "collisions_per_site_and_s_at_10_Pa": [14000.0, 13000.0, 12000.0], "log10_chance_per_collision_if_the_way_in_is_free": {"rev-vdW-DF2": [-26.2, -22.1, -19.2], "r²SCAN+rVV10": [-26.9, -22.7, -19.7], "optB88-vdW": [-25.2, -21.3, -18.5], "RPBE": [-36.7, -30.8, -26.6], "range": [11.5, 9.5, 8.1], "range_without_RPBE": [1.7, 1.4, 1.2]}}}, "in_rev-vdW-DF2": {"apart": {"SiH4*": "it lies clear of the slab", "H*": "H to 3 Mo", "SiH3*": "Si to 1 Si"}, "along_the_path": {"before": {"eV_against_the_top_on_the_structures_mesh": -0.9, "parting_Si1–H4_Å": 1.5, "bonded": "it lies clear of the slab"}, "top": {"eV_against_the_top_on_the_structures_mesh": 0.0, "parting_Si1–H4_Å": 2.57, "bonded": "Si to 1 Mo and 1 Si; H to 2 Mo"}, "after": {"eV_against_the_top_on_the_structures_mesh": -0.27, "parting_Si1–H4_Å": 3.29, "bonded": "Si to 1 Mo and 1 Si; H to 3 Mo"}}, "at_the_top": {"bonds_to_the_slab_Å": {"Si1–Si(s)": [2.78], "Si1–Mo(s)": [2.84], "H4–Mo(s)": [1.72, 1.83]}, "own_bonds_Å": {"Si1–H2": 1.48, "Si1–H3": 1.48, "Si1–H5": 1.49}, "bader_charge_e": -0.13, "bader_charges_e": {"Si1": 2.03, "H2": -0.62, "H3": -0.6, "H4": -0.33, "H5": -0.6}, "work_function_eV": {"the_layer_alone": 6.38, "with_it": 6.11}, "wavenumbers_cm-1": "422i 140 167 207 307 532 552 847 913 943 1099 1931 2187 2211 2236", "to_the_nearest_spectators_Å": ["H4–F(l) 2.11", "Si1–F(l) 2.78", "Si1–F(l) 2.93"], "structure_Å": "Si1 0.00 0.00 1.76; H2 1.13 0.94 1.93; H3 -1.29 0.55 2.25; H4 0.79 0.94 -0.50; H5 0.33 -1.26 2.48; Mo(s) -0.72 0.26 -0.98; Si(s) 0.47 -1.84 -0.28; Mo(s) 2.42 0.68 -1.27; F(l) 2.06 2.46 0.23; F(l) -1.27 1.93 0.20; F(l) -2.13 -2.01 1.61"}}, "notes": ["SiH4* is bound differently on the clean face (Si to 2 Mo and 2 Si; H to 1 Mo (×2)), so the two faces' values are of unlike states.", "Where a top lies below the reactants or the products, the barrier is only the rise to the higher of those."], "doubts": ["Some of these results are doubtful; see the notes after them."], "notes_on_the_results": {"doubts": ["SiH4*, with the layer, moves an atom of the slab by about 0.94 Å, so it doesn't simply lie on the face as that was cut.", "On PET-MAD 21 of 112 starts of SiH4* broke up, so it may split where it reaches the slab, as most of those starts put it in a ready hole in the layer. Its state is only the lowest that stayed whole.", "H*, with the layer, moves an atom of the slab by about 1.16 Å, so it doesn't simply lie on the face as that was cut.", "SiH3*, with the layer, moves an atom of the slab by about 1.32 Å, so it doesn't simply lie on the face as that was cut.", "The top, with the layer, moves an atom of the slab by about 1.77 Å, so it doesn't simply lie on the face as that was cut."]}, "run_times": ["a search for a fragment's layers with the learned potential PET-MAD (104 atoms): 5,550 s on 16 vCPUs (AMD EPYC).", "anneals by molecular dynamics, and relaxations with a learned potential, and not DFT (96 atoms): 98 s on one shared H100.", "relaxations with a learned potential, and not DFT (96 atoms): 2 s on one shared H100.", "rev-vdW-DF2 relaxation of a slab in our DFT code, 5 runs (96 atoms): 118 to 164 s each on 16 vCPUs (AMD EPYC).", "rev-vdW-DF2 single point on a slab in our DFT code, with a search for lower electronic states, 4 runs (96 to 101 atoms): 72 to 603 s each on 16 vCPUs (AMD EPYC, Intel Xeon).", "a search for a fragment's poses with the learned potential PET-MAD (77 atoms): 244 s on 16 vCPUs (AMD EPYC).", "a search for a step's saddles with the learned potential PET-MAD, 2 runs (77 to 101 atoms): 805 to 1,999 s each on 16 vCPUs (AMD EPYC).", "a search for a fragment's poses among spectators with the learned potential PET-MAD (101 atoms): 1,141 s on 16 vCPUs (Intel Xeon).", "rev-vdW-DF2 search for a saddle and its ends in our DFT code, with the learned potential PET-MAD choosing the steps (101 atoms): 1,790 s on 16 vCPUs (AMD EPYC).", "r²SCAN+rVV10 single point on a slab in our DFT code, with a search for lower electronic states, 2 runs (96 to 101 atoms): 288 to 349 s each on 16 vCPUs (AMD EPYC, Intel Xeon).", "optB88-vdW single point on a slab in our DFT code, with a search for lower electronic states, 2 runs (96 to 101 atoms): 74 to 154 s each on 16 vCPUs (Intel Xeon).", "RPBE single point on a slab in our DFT code, with a search for lower electronic states, 2 runs (96 to 101 atoms): 52 to 59 s each on 16 vCPUs (AMD EPYC).", "rev-vdW-DF2 force constants of an adsorbate by finite differences in our DFT code (101 atoms): 460 s on 16 vCPUs (AMD EPYC)."]}